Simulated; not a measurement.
{"formula": "YbPdGa", "space_group": "Pnma", "property": "surface energy and work function", "of": {"face": "(0 0 1)", "termination": "Yb, with Pd at 0.67 Å beneath it as cut"}, "method": {"name": "r²SCAN on a slab", "program": "dft", "known_error": "In our r²SCAN tests, work functions were 0.2 eV too low on average and up to 0.7 (37 faces of 16 crystals), and five elements' mean surface energies within 21% of measurement; compounds' are untested."}, "notes": ["The surface stress is rough: in our test on one face of a metal, it went from 0.8 to 1.9 N/m with the mesh and the thickness.", "The cut breaks 19.7 Yb–Ga (3.09 to 3.11 Å), 13.1 Yb–Pd (3.02 Å), 6.6 Pd–Ga (2.59 Å) and 6.6 Yb–Yb (3.57 Å) bonds per nm², for the two new faces together.", "The slab is bare and stoichiometric. A learned potential (PET-OMat) chose its cut and starting positions, from which r²SCAN relaxed it. A reconstruction may have been missed, and no other thickness was tried.", "The values leave out spin–orbit coupling.", "The remaining notes are on the crystal's structure and ground state.", "r²SCAN binds trivalent Yb too weakly, by about 0.6 eV for each Yb atom beyond its usual error, and divalent YbCl₂ by 0.4, in our tests against measurement. It also puts Yb's filled 4f levels too high, which narrows the gap of a compound of divalent Yb or closes it."], "caution": "The crystal's structure or ground state is in some doubt; see the notes after the results.", "structure": {"cell": {"a": 6.927, "b": 4.399, "c": 7.635}, "sites": [["Yb", "4c", 0.0178, 0.25, 0.192], ["Pd", "4c", 0.2858, 0.25, 0.8955], ["Ga", "4c", 0.1676, 0.25, 0.5733]], "relaxed_in": "r²SCAN", "starting_structure": "a calculated one from the Materials Project", "slab": {"atoms": 24, "thickness_A": 15.3, "surface_cell": {"a": 4.4, "b": 6.93, "gamma": 90.0}}}, "values": {"surface_energy_J_per_m2": 1.31, "work_function_eV": 2.91, "tensile_surface_stress_averaged_over_directions_N_per_m": 1.1, "outer_atoms_move_out_from_slab_middle_A": {"Yb": -0.06}}, "ground_state": {"method": "r²SCAN", "program": "dft", "energy_above_hull_meV_per_atom": 0, "magnetic_order": "none"}, "notes_on_the_results": {"notes": ["Another cut of this face gives 1.33 J/m².", "The remaining notes are on the crystal's structure and ground state.", "Learned potentials relaxed some other structures of this formula and put them higher, and DFT didn't calculate them, so one may still be lower.", "Spin–orbit coupling takes the ground state's density of states at the Fermi level from 0.94 to 1.65 per eV per atom. So large a change may come from a sharp peak, and is then unreliable."]}, "run_times": {"this_property": ["The learned potential PET-OMat, first guess at the structure, which DFT may not use (12 atoms): 12 s on 4 vCPUs (AMD EPYC).", "The learned potential PET-OMat, screening and relaxations of candidate slabs, 4 runs (at most 112 atoms): from 35 s (1 face) to 4.0 min (14 faces) on 16 vCPUs (AMD EPYC), summing to 6.8 min.", "r²SCAN relaxation in a fixed cell, 7 runs (cell with vacuum): from 43 s (24 atoms, 54 k-points, 5 steps) to 3.8 min (48 atoms, 27 k-points, 4 steps) on 16 vCPUs (Intel Xeon), summing to 13 min.", "r²SCAN single point, 11 runs: from 30 s (12 atoms, 936 k-points) to 6.7 min (48 atoms, 52 k-points, cell with vacuum) on 16 vCPUs (Intel Xeon), summing to 19 min.", "Together these used 10 vCPU-hours.", "These runs were for 7 cuts of its faces together."]}}